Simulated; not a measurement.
{"formula": "CaMg4Cu", "space_group": "Pmma", "property": "orbital make-up of the electronic states", "method": {"name": "r²SCAN, with Löwdin's projections of the states", "program": "our DFT code", "known_error": "In our tests on 61 crystals, our DFT code and VASP agreed within 0.05 eV on a centre and 1 point on a share nine times in ten, but another choice of orbitals often changes a share by 10 to 60% of itself, and typically moves a centre by 0.1 eV, or by 0.3 for an early metal's d and 0.7 for a metal's p."}, "notes": ["Our DFT code projects the states on free atoms' orbitals, made orthogonal by Löwdin's method, and our own script averages over energy, so counts and shares are approximate.", "A shell's centre is the mean energy of the middle 80% of its filled states, over all its element's atoms, and its marks are the means around their 10% and 90% points. Its count includes its share of the bonds, so a formally empty shell has one too.", "Energies are from the Fermi level, and states are counted down to −12 eV. A shell may have gaps between its marks, so its centre is a mean and needn't be a level. Weight in a distant band can pull a mark far out, and the centre too.", "Densities of states are of both spins, and are converged to about 5%, except beside narrow peaks and in dips. Those at the Fermi level are averaged over about 0.1 eV, so beside a steep edge they take in its tail.", "The empty d shell of Ca is projected on for the shares, and not for the counts.", "The d shell of Ca is wide enough to take in part of the neighbours' states, so its weight at the Fermi level can be too high."], "caution": "Some of these results are doubtful; see the notes after them.", "values": {"filled_shells": {"Cu 3d": {"electrons_per_atom": 9.9, "centre_eV": -3.23, "lower_mark_eV": -3.5, "upper_mark_eV": -2.8}}, "states_at_the_fermi_level_per_eV_per_atom": 0.41, "mean_states_per_eV_per_atom_in_ranges_from_the_fermi_level": {"−1.5 to 0 eV": 0.45, "−0.3 to 0 eV": 0.46, "0 to 0.3 eV": 0.42, "0 to 1.5 eV": 0.43}, "shares_at_the_fermi_level_percent": {"Ca 3d": 25, "Cu 3d": 2, "the rest": 73}, "states_at_the_fermi_level_per_eV_per_atom_of_its_element": {"Ca 3d": 0.63, "Cu 3d": 0.041}}, "structure": {"cell": {"a": 8.701, "b": 4.213, "c": 7.571}, "sites": [["Ca", "2e", 0.25, 0, 0.4045], ["Mg", "2a", 0, 0, 0], ["Mg", "2f", 0.25, 0.5, 0.0459], ["Mg", "4j", 0.0656, 0.5, 0.6998], ["Cu", "2e", 0.25, 0, 0.8038]], "relaxed_in": "r²SCAN", "starting_structure": "a calculated one from the Alexandria database"}, "ground_state": {"method": "r²SCAN", "program": "our DFT code", "energy_above_hull_meV_per_atom": 25, "magnetic_order": "none"}, "notes_on_the_results": {"notes": ["Within 1.5 eV of the Fermi level the density of states, per eV and atom and averaged over about 0.1 eV, is highest (0.58) at the upper end of that range. Within 1.5 eV of the Fermi level it is lowest (0.35) at +1.00 eV.", "The rest of the states lies in shells that aren't named, such as most elements' outer s, or in no orbital, as between the atoms. At the Fermi level it is so large that the named shells are a poor description. Most metals' empty p shells aren't projected on, so their neighbours' counts and shares take in part of that weight."]}, "run_times": {"this_property": ["Our DFT code, r²SCAN single point with density of states, 2 runs (12 atoms, 180 k-points, 1,152-point k-mesh for the density of states): 33 to 38 s each on 16 vCPUs (AMD EPYC).", "Of these, the runs added for the analysis of the shells (methods run: r²SCAN) used 8.8 vCPU-minutes.", "Of these, the runs added for the analysis of the Fermi level (methods run: r²SCAN) used 10 vCPU-minutes.", "A calculation may also rest on runs that weren't added for it."]}}